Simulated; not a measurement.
{"formula": "Cs2SrPbBr6", "space_group": "P4/mmm", "property": "effective masses", "method": {"name": "r²SCAN+rVV10 without spin–orbit coupling or phonons, as the bare bands' conductivity masses, averaged over each edge's carriers at 300 K", "program": "The DFT code and BoltzTraP2 26.3.1", "known_error": "Without spin–orbit coupling, masses in compounds of Tl, Pb, Bi, Po or At can be far off, and in our tests on two lead chalcogenides were about four times the measured ones or more."}, "notes": ["A carrier's mass is the harmonic mean over directions.", "The distance to the next band is the least at one k-point, among the states within 0.1 eV of the edge.", "Spin–orbit coupling on its heavy atoms can change the masses markedly.", "The remaining notes are on the crystal's structure and ground state.", "Without spin–orbit coupling, the gap in r²SCAN+rVV10 of a halide of Tl or Pb is typically about 10% too narrow.", "With spin–orbit coupling a gap in r²SCAN+rVV10 is usually too narrow, so it needn't be nearer the real one than the gap without."], "caution": "Some of these results are doubtful; see the notes after them.", "structure": {"cell": {"a": 5.896, "c": 11.818}, "sites": [["Cs", "2g", 0, 0, 0.2527], ["Sr", "1c", 0.5, 0.5, 0], ["Pb", "1d", 0.5, 0.5, 0.5], ["Br", "2e", 0, 0.5, 0.5], ["Br", "2f", 0, 0.5, 0], ["Br", "2h", 0.5, 0.5, 0.2505]], "relaxed_in": "r²SCAN+rVV10", "starting_structure": "a calculated one from the Alexandria database"}, "values": {"electron_mass_mₑ": 0.3, "electron_masses_by_direction_mₑ": {"in the ab plane": 0.2, "along c": 16}, "electron_density_of_states_mass_mₑ": 1.4, "effective_density_of_conduction_states_at_300_K_per_cm3": 4.2e+19, "conduction_bottom_at": "M", "distance_to_the_next_conduction_band_eV": 0.0, "hole_mass_mₑ": 0.28, "hole_masses_by_direction_mₑ": {"in the ab plane": 0.2, "along c": 2.0}, "hole_density_of_states_mass_mₑ": 0.38, "effective_density_of_valence_states_at_300_K_per_cm3": 5.8e+18, "valence_top_at": "A", "distance_to_the_next_valence_band_eV": 1.22}, "ground_state": {"method": "r²SCAN+rVV10", "program": "dft", "energy_above_hull_meV_per_atom": 43, "magnetic_order": "none"}, "notes_on_the_results": {"notes": ["Two bands meet at the conduction bottom, to within 5 meV.", "With spin–orbit coupling the conduction bottom is at A, so the electrons' masses may differ from these."]}, "run_times": {"this_property": ["r²SCAN+rVV10 single point with band energies, 2 runs (10 atoms, 32 k-points): 12 s (bands at 24 k-points) and 16 s (bands at 1 k-point) on 4 vCPUs.", "r²SCAN+rVV10 single point with band energies, 5 runs (10 atoms, 32 k-points): from 8 s (bands at 64 k-points) to 17 s (bands at 320 k-points) on 16 vCPUs, summing to 61 s.", "BoltzTraP2, band interpolation and Boltzmann transport (10 atoms, 3 bands, 488 irreducible k-points): 7 s on 4 vCPUs (AMD EPYC).", "Together these used 19 vCPU-minutes."]}}